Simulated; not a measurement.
{"formula": "MnCl2", "space_group": "R-3m", "property": "relaxed structure and ground state", "method": {"name": "vdW-DF-cx", "program": "VASP 6.6.1", "in_general": "The crystal is relaxed with density functional theory in VASP, a plane-wave PAW code, using vdW-DF-cx, a nonlocal van der Waals functional, with spin. DFT starts from a learned potential's guess (PET-MAD or PET-OMat) where that lies near the starting structure, and from the starting structure too where the guess goes far. A few collinear magnetic orders are tried wherever a moment survives, and the relaxation keeps the starting symmetry unless such an order lowers it. All this is at 0 K, for perfectly ordered crystals, without zero-point energy, spin–orbit coupling or a Hubbard U. VASP gives the energies, forces and stresses, and our own optimiser moves the atoms and the cell, with the stress corrected for the finite cutoff.", "caveats": ["This functional's exchange is a GGA's, which makes a magnetic insulator's gap far too narrow, or closes it. In our test rev-vdW-DF2 gave NiCl₂ 1.0 eV, where HSE06 gave 4.2."]}, "notes": ["This functional's exchange is a GGA's, which makes a magnetic insulator's gap far too narrow, or closes it. In our test rev-vdW-DF2 gave NiCl₂ 1.0 eV, where HSE06 gave 4.2."], "caution": "Some of these results are doubtful; see the notes after them.", "structure": {"cell": {"a": 3.634, "c": 17.799}, "sites": [["Mn", "3a", 0, 0, 0], ["Cl", "6c", 0, 0, 0.2548]], "relaxed_in": "vdW-DF-cx", "starting_structure": "a calculated one from the Alexandria database", "before_relaxation": {"space_group": "R-3m", "cell": {"a": 3.71, "c": 19.604}, "sites": [["Mn", "3a", 0, 0, 0], ["Cl", "6c", 0, 0, 0.263]]}}, "values": {"volume_Å3_per_atom": 22.62, "density_g_per_cm3": 3.08, "formation_energy_eV_per_atom": -1.205, "band_gap_eV": 2.06, "least_direct_gap_eV": 2.1, "magnetic_order": "antiferromagnetic", "net_spin_moment_μB_per_formula_unit": 0.0, "largest_atomic_spin_moment_μB": 4.32}, "notes_on_the_results": {"notes": ["Relaxed MnCl₂: space group R-3m, 3 atoms in the primitive cell, 22.62 Å³ per atom, 3.08 g/cm³", "Neighbours: Mn has 6 Cl at 2.52 Å [MnCl₆ octahedron]. Cl has 3 Mn at 2.52 Å. The shortest Mn–Mn distance is 3.63 Å.", "The strongest bonds, judged by their lengths, form layers, and the shortest contact between those is Cl–Cl at 3.78 Å.", "Formation energy: −1.205 eV per atom, from antiferromagnetic fcc Mn (space group Fm-3m, not its usual form) and Cl₂ molecules.", "Magnetism: antiferromagnetic, with no net moment. Spins are opposed in 2/3 of the Mn–Mn pairs at 3.63 Å. The moments within atomic spheres, whose radii are about 0.4 of each atom's shortest bond and so grow with it, are Mn ±4.32, Cl ±0.03 μB.", "This is the lowest state found from ten collinear starts. On the structure relaxed from parallel spins, rougher runs with fewer k-points give the states these energies in meV per Mn, by the share of Mn–Mn pairs that are opposed: this order (2/3 at 3.65 Å, 2/3 at 6.29 Å and 1/3 at 6.33 Å), −17.3; 2/3 at 3.65 Å, 1/3 at 6.29 Å and 1/3 at 6.33 Å, −17.3; 2/3 at 3.65 Å, 1/3 at 6.29 Å and 2/3 at 6.33 Å, −16.0; 2/3 at 3.65 Å, 2/3 at 6.29 Å and 2/3 at 6.33 Å, −15.3; parallel, 0. With each relaxed and with the full k-points, this state lies 18.9 meV per Mn below parallel spins. The list leaves out further states, from −1.4 up.", "By our own fit to the orders' energies, the Mn–Mn pairs at 3.65 Å favour opposed spins, yet this order has 1/3 of them parallel. So a non-collinear order, which this search leaves out, is likely to be lower.", "This order shifts atoms by up to 0.03 Å, which is averaged out in the structure above.", "Band gap (vdW-DF-cx): 2.06 eV, indirect. The least direct gap is 2.10 eV. That is in the zone of the magnetic cell, which is 4 times as large as the crystal's primitive cell and folds its bands."]}, "run_times": {"this_calculation": ["The learned potential PET-OMat, first guess at the structure, which DFT may not use (3 atoms): 12 s on 4 vCPUs (AMD EPYC).", "VASP, vdW-DF-cx single point, 14 runs (spin-polarised, light settings): from 12 s (3 atoms, 64 k-points) to 67 s (6 atoms, 128 k-points) on 16 vCPUs, summing to 8.8 min.", "The learned potential PET-OMat, finite-difference Hessian to precondition DFT's relaxation, 6 runs: from 10 s (3 atoms) to 12 s (6 atoms) on 4 vCPUs (AMD EPYC), summing to 68 s.", "VASP, vdW-DF-cx relaxation, 6 runs (spin-polarised): from 71 s (3 atoms, 64 k-points, 3 steps) to 13 min (12 atoms, 64 k-points, 3 steps) on 16 vCPUs, summing to 31 min.", "VASP, vdW-DF-cx single point with band energies (12 atoms, 64 k-points, bands at 116 k-points, spin-polarised): 11 min on 16 vCPUs (Intel Xeon).", "Together these used 14 vCPU-hours."]}}